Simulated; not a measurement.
{"formula": "Sb3O4F", "space_group": "P2/c", "property": "lattice thermal conductivity", "of": {"temperature_K": 300}, "method": {"name": "harmonic phonons by finite displacements in r²SCAN", "program": "Our DFT code for the forces and phonopy 4.13 for the interpolation, with our own scripts for the force constants and sums", "known_error": "In our tests of r²SCAN, 11 of 136 crystals with a measured structure had an imaginary mode, and in 7 crystals whose lowest mode was at 20i to 73i cm⁻¹, VASP's lay within 9 cm⁻¹ of it."}, "notes": ["The values leave out spin–orbit coupling.", "The remaining notes are on the crystal's structure and ground state.", "The gap in r²SCAN is typically 20 to 30% too narrow, by our tests."], "caution": "The crystal's structure or ground state is in some doubt; see the notes after the results.", "structure": {"cell": {"a": 9.475, "b": 5.047, "c": 5.517, "beta": 89.67}, "sites": [["Sb", "2e", 0, 0.1892, 0.25], ["Sb", "4g", 0.3145, 0.2779, 0.6532], ["O", "4g", 0.1177, 0.095, 0.5862], ["O", "4g", 0.2397, 0.4344, 0.9533], ["F", "2f", 0.5, 0.4359, 0.25]], "relaxed_in": "r²SCAN", "starting_structure": "a calculated one from the Materials Project"}, "values": {"conductivity_W_per_m_K": null}, "ground_state": {"method": "r²SCAN", "program": "our DFT code", "energy_above_hull_meV_per_atom": 15, "magnetic_order": "none"}, "notes_on_the_results": {"notes": ["No conductivity was calculated, since the Boltzmann equation needs every phonon to be real.", "There are imaginary modes at 4 of the 8 wavevectors that were calculated. The lowest calculated mode is 40i cm⁻¹ at Γ. It has 42% of its kinetic energy on F, 40% on Sb and 18% on O. F moves furthest. So the crystal would distort at 0 K, unless zero-point motion prevents it. Heat can make such a structure stable, which harmonic phonons can't show. The interpolation between the waves goes down to 57i cm⁻¹, which may be its own error.", "The remaining notes are on the crystal's structure and ground state.", "Learned potentials relaxed some other structures of this formula and put them higher, and DFT didn't calculate them, so one may still be lower."]}, "run_times": {"this_property": ["Our DFT code, r²SCAN single point, 27 runs (16 atoms, 64 k-points): 18 to 32 s each on 4 vCPUs (AMD EPYC), summing to 11 min.", "Our DFT code, r²SCAN single point, 85 runs (32 atoms, 32 k-points): 13 to 27 s each on 16 vCPUs, summing to 27 min.", "Our DFT code, r²SCAN DFPT permittivity and Born charges with their ground state (16 atoms, 36 k-points, further k-points of its own for the field's response): 54 s on 4 vCPUs (Intel Xeon 6975P-C).", "phonopy, phonon spectrum and thermal properties from given force constants (16 atoms): 5 s on 4 vCPUs (AMD EPYC).", "phonopy, phonon density of states from given force constants (16 atoms): 3 s on 4 vCPUs (AMD EPYC).", "Together these used 8.0 vCPU-hours."]}}